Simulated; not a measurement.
{"formula": "MgScInSe3", "space_group": "Cmcm", "property": "spin–orbit splittings at the band edges", "method": {"name": "r²SCAN with spin–orbit coupling", "program": "dft", "known_error": "In our tests on 11 semiconductors with no atom heavier than tellurium, r²SCAN's split-off energies were typically 5% under the measured ones (in Carrier and Wei, arXiv:cond-mat/0403409), while its gaps are usually too narrow, and its spin splittings have had only one test against measurement (Sakano et al., arXiv:1205.3005)."}, "notes": ["The bands, and so the gap, were made self-consistent with spin–orbit coupling, with no atom moved.", "The crystal has an inversion, which with time reversal keeps every level twofold, so no band's spins are split.", "Coordinates of k are in the reciprocal axes of the conventional cell.", "The remaining notes are on the crystal's structure and ground state.", "The gap in r²SCAN+rVV10 is typically 20 to 30% too narrow, by our tests."], "values": {"r²SCAN_gap_without_the_coupling_eV": 1.51, "r²SCAN_gap_with_the_coupling_eV": 1.48, "valence_top_at": "near k = (0.03, 1, 0)", "conduction_bottom_at": "near k = (0.5, 0.5, 0.46)", "valence_spin_splitting_meV": 0, "valence_spin_splitting_coefficient_α_eV_Å": 0, "conduction_spin_splitting_meV": 0, "conduction_spin_splitting_coefficient_α_eV_Å": 0}, "structure": {"cell": {"a": 3.976, "b": 14.07, "c": 10.721}, "sites": [["Mg", "4c", 0, 0.4353, 0.25], ["Sc", "4a", 0, 0, 0], ["In", "4c", 0, 0.7221, 0.25], ["Se", "4c", 0, 0.0531, 0.25], ["Se", "8f", 0, 0.369, 0.0343]], "relaxed_in": "r²SCAN+rVV10", "starting_structure": "a calculated one from the Open Quantum Materials Database"}, "ground_state": {"method": "r²SCAN+rVV10", "program": "dft", "energy_above_hull_meV_per_atom": 120, "magnetic_order": "none"}, "notes_on_the_results": {"notes": ["Without the coupling, neither edge is a threefold level that lies clear of the other bands, so no split-off energy is given."]}, "run_times": {"this_property": ["r²SCAN single point, 2 runs (12 atoms): 11 s (48 k-points) and 21 s (144 k-points) on 4 vCPUs.", "r²SCAN single point with band energies (12 atoms, 48 k-points, bands at 67 k-points): 11 s on 16 vCPUs (AMD EPYC).", "r²SCAN single point with band energies, 2 runs (12 atoms, 48 k-points): 17 s (bands at 22 k-points) and 24 s (bands at 44 k-points) on 4 vCPUs (Intel Xeon).", "r²SCAN+SOC single point with band energies (12 atoms, 48 k-points, with a search for the band edges over many further k-points): 18 s on 16 vCPUs (AMD EPYC).", "Together these used 13 vCPU-minutes."]}}